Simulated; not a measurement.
{"formula": "Na2Tl7", "space_group": "P-31m", "property": "orbital make-up of the electronic states", "method": {"name": "r²SCAN, with Löwdin's projections of the states", "program": "our DFT code", "known_error": "In our tests on 61 crystals, our DFT code and VASP agreed within 0.05 eV on a centre and 1 point on a share nine times in ten, but another choice of orbitals often changes a share by 10 to 60% of itself, and typically moves a centre by 0.1 eV, or by 0.3 for an early metal's d and 0.7 for a metal's p."}, "notes": ["Our DFT code projects the states on free atoms' orbitals, made orthogonal by Löwdin's method, and our own script averages over energy, so counts and shares are approximate.", "A shell's centre is the mean energy of the middle 80% of its filled states, over all its element's atoms, and its marks are the means around their 10% and 90% points. Its count includes its share of the bonds, so a formally empty shell has one too.", "Energies are from the Fermi level, and states are counted down to −17 eV. A shell may have gaps between its marks, so its centre is a mean and needn't be a level. Weight in a distant band can pull a mark far out, and the centre too.", "Densities of states are of both spins, and are converged to about 5%, except beside narrow peaks and in dips. Those at the Fermi level are averaged over about 0.1 eV, so beside a steep edge they take in its tail.", "The rest of the states lies in shells that aren't named, such as most elements' outer s, or in no orbital, as between the atoms. Most metals' empty p shells aren't projected on, so their neighbours' counts and shares take in part of that weight.", "These states are calculated without spin–orbit coupling, which would split Tl 6p."], "structure": {"cell": {"a": 6.032, "c": 8.197}, "sites": [["Na", "2c", "1/3", "2/3", 0], ["Tl", "1a", 0, 0, 0], ["Tl", "6k", 0.3336, 0, 0.3316]], "relaxed_in": "r²SCAN", "starting_structure": "a calculated one from the Alexandria database"}, "values": {"filled_shells": {"Tl 6s": {"electrons_per_atom": 1.5, "centre_eV": -5.87, "lower_mark_eV": -8.6, "upper_mark_eV": -3.0}, "Tl 6p": {"electrons_per_atom": 1.6, "centre_eV": -2.73, "lower_mark_eV": -8.0, "upper_mark_eV": -0.3}}, "states_at_the_fermi_level_per_eV_per_atom": 0.37, "mean_states_per_eV_per_atom_in_ranges_from_the_fermi_level": {"−1.5 to 0 eV": 0.47, "−0.3 to 0 eV": 0.48, "0 to 0.3 eV": 0.43, "0 to 1.5 eV": 0.42}, "shares_at_the_fermi_level_percent": {"Tl 6p": 81, "Tl 6s": 15, "the rest": 4}, "states_at_the_fermi_level_per_eV_per_atom_of_its_element": {"Tl 6s": 0.07, "Tl 6p": 0.39}}, "ground_state": {"method": "r²SCAN", "program": "our DFT code", "energy_above_hull_meV_per_atom": 22, "magnetic_order": "none"}, "notes_on_the_results": {"notes": ["Within 1.5 eV of the Fermi level the density of states, per eV and atom and averaged over about 0.1 eV, is highest (0.60) at −0.45 eV. Within 1.5 eV of the Fermi level it is lowest (0.36) at +1.25 eV."]}, "run_times": {"this_property": ["Our DFT code, r²SCAN single point with density of states (9 atoms, 245 k-points, 1,352-point k-mesh for the density of states): 15 s on 16 vCPUs (Intel Xeon)."]}}